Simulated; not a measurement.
{"formula": "La2GeS5", "space_group": "P2_1/c", "property": "electric field gradients and quadrupole couplings", "method": {"name": "r²SCAN+rVV10", "program": "dft", "known_error": "In our tests on 74 crystals, 83 quadrupole couplings of various elements lay typically 10% from the measured ones, and within 25% four times in five, though small ones can be far off."}, "notes": ["The gradients are for atoms at rest. Vzz is the tensor's principal value of largest size. A coupling is the size of eQVzz/h, for the isotope's tabulated quadrupole moment Q (Stone, IAEA, INDC(NDS)-0833, 2021). A site's number counts its element's sites in the structure's order.", "The remaining notes are on the crystal's structure and ground state.", "A crystal with this formula and space group has been made, but this one began from another, predicted structure, and needn't have the same arrangement of atoms.", "The gap in r²SCAN+rVV10 is typically 20 to 30% too narrow, by our tests."], "caution": "The crystal's structure or ground state is in some doubt; see the notes after the results.", "structure": {"cell": {"a": 11.561, "b": 8.664, "c": 8.617, "beta": 108.38}, "sites": [["La", "4e", 0.0271, 0.127, 0.2329], ["La", "4e", 0.3736, 0.1352, 0.0502], ["Ge", "4e", 0.3062, 0.5854, 0.0271], ["S", "4e", 0.111, 0.616, 1.0038], ["S", "4e", 0.111, 0.119, 0.944], ["S", "4e", 0.2921, 0.0947, 0.3333], ["S", "4e", 0.3707, 0.7021, 0.4476], ["S", "4e", 0.4206, 0.0593, 0.7327]], "relaxed_in": "r²SCAN+rVV10", "starting_structure": "a calculated one from the Alexandria database"}, "values": {"sites": {"La1": {"Vzz_1e21_V_per_m2": -12.5, "asymmetry": 0.3, "Vzz_axis": "towards a neighbouring S", "isotope": "139La", "quadrupole_coupling_size_MHz": 62.2, "highest_NQR_line_MHz": 13.2}, "La2": {"Vzz_1e21_V_per_m2": 4.78, "asymmetry": 0.56, "Vzz_axis": "at 78° to its shortest bond (to S)", "isotope": "139La", "quadrupole_coupling_size_MHz": 23.8, "highest_NQR_line_MHz": 4.94}, "Ge": {"Vzz_1e21_V_per_m2": 6.15, "asymmetry": 0.7, "isotope": "73Ge", "quadrupole_coupling_size_MHz": 29.2, "highest_NQR_line_MHz": 4.66}, "S1": {"Vzz_1e21_V_per_m2": 13.2, "asymmetry": 0.21, "isotope": "33S", "quadrupole_coupling_size_MHz": 22.1, "highest_NQR_line_MHz": 11.1}, "S2": {"Vzz_1e21_V_per_m2": 1.62, "asymmetry": 0.38, "isotope": "33S", "quadrupole_coupling_size_MHz": 2.72, "highest_NQR_line_MHz": 1.39}, "S3": {"Vzz_1e21_V_per_m2": 10.7, "asymmetry": 0.06, "isotope": "33S", "quadrupole_coupling_size_MHz": 17.9, "highest_NQR_line_MHz": 8.98}, "S4": {"Vzz_1e21_V_per_m2": 16.0, "asymmetry": 0.04, "isotope": "33S", "quadrupole_coupling_size_MHz": 26.8, "highest_NQR_line_MHz": 13.4}, "S5": {"Vzz_1e21_V_per_m2": 14.3, "asymmetry": 0.19, "isotope": "33S", "quadrupole_coupling_size_MHz": 24.0, "highest_NQR_line_MHz": 12.1}}}, "ground_state": {"method": "r²SCAN+rVV10", "program": "dft", "energy_above_hull_meV_per_atom": 64, "magnetic_order": "none"}, "notes_on_the_results": {"notes": ["The remaining notes are on the crystal's structure and ground state.", "The crystal lies 64 meV per atom above another structure of this formula, a measured one (COD 2107098) in space group P2_1/c too but with its atoms arranged differently."]}, "run_times": {"this_property": ["r²SCAN+rVV10 single point with electric field gradients (32 atoms, 54 k-points): 23 s on 16 vCPUs (AMD EPYC)."]}}